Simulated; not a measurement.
{"formula": "Yb2Ge2O7", "space_group": "Fd-3m", "property": "band gap", "method": {"name": "HSE06, without phonons or spin–orbit coupling", "program": "dft", "known_error": "We have no test on such magnets, and in our tests on 44 magnetic insulators of 3d metals HSE06 missed the measured gap by 0.7 eV on average."}, "notes": ["The least direct gap is taken within one spin.", "HSE06's band edges were sought on its k-mesh, at points where the ground state's bands lie at or near their edges, and where its own levels pointed to a narrower gap. So a place that symmetry doesn't fix is usually taken from those bands, and is only rough.", "Spin–orbit coupling, which is left out, splits a partly filled f shell, and may change this gap markedly.", "Coordinates of k are in the reciprocal axes of the conventional cell.", "The remaining notes are on the crystal's structure and ground state.", "r²SCAN binds trivalent Yb too weakly, by about 0.6 eV for each Yb atom beyond its usual error, and divalent YbCl₂ by 0.4, in our tests against measurement. It also puts Yb's filled 4f levels too high, which narrows the gap of a compound of divalent Yb or closes it.", "r²SCAN can choose the wrong magnetic order, or give one to a crystal that really has none."], "caution": "The crystal's structure or ground state is in some doubt; see the notes after the results.", "values": {"band_gap_eV": 4.58, "gap_type": "between opposite spins", "valence_top_at": "near k = (0.67, 0.67, 0)", "conduction_bottom_at": "L", "least_direct_gap_eV": 4.72, "least_direct_gap_at": "near k = (0.67, 0.67, 0)", "band_gap_with_spin_orbit_eV": null}, "structure": {"origin_choice": 2, "cell": {"a": 9.83}, "sites": [["Yb", "16c", 0, 0, 0], ["Ge", "16d", 0.5, 0.5, 0.5], ["O", "8a", 0.125, 0.125, 0.125], ["O", "48f", 0.4222, 0.125, 0.125]], "relaxed_in": "r²SCAN", "starting_structure": "a measured one from the Crystallography Open Database"}, "ground_state": {"method": "r²SCAN", "program": "dft", "energy_above_hull_meV_per_atom": 0, "band_gap_eV": 0.81, "band_gap_with_spin_orbit_eV": 0.63, "magnetic_order": "ferromagnetic", "kind_of_order_is_decided_in_this_method": false}, "notes_on_the_results": {"notes": ["The valence top is in the majority spin, and the conduction bottom in the other.", "HSE06 with spin–orbit coupling isn't set up here for magnets. The change that the coupling makes in r²SCAN would leave a gap of 4.40 eV, but what it does to this partly filled shell there needn't hold in HSE06.", "The remaining notes are on the crystal's structure and ground state.", "The magnetic order is undecided, since the lowest states are too close to rank with confidence.", "The gap depends on the order: in r²SCAN and on the same k-points, another state, with opposed spins and no net moment, has a gap that is 0.08 eV wider."]}, "run_times": {"this_property": ["HSE06 single point with band energies, 2 runs (22 atoms, 3×3×3 k-mesh, spin-polarised): 1.9 min (bands at 1 k-point) and 2.2 min (bands at 3 k-points) on 16 vCPUs (AMD EPYC)."]}}